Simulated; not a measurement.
{"formula": "Rb3SnS3", "space_group": "C2/m", "property": "refractive index and optical absorption", "method": {"name": "r²SCAN+rVV10 by independent particles, moved to HSE06's gap, without excitons, local fields, phonons or spin–orbit coupling", "program": "dft", "known_error": "In our tests on 54 crystals with direct gaps over 1.2 eV, it missed the refractive index measured below the gap by 3% on average, while Abbe numbers were about a quarter too high, and absorption near the edge was often only half the measured."}, "notes": ["The onsets share the error of HSE06's gap. In our tests on 150 semiconductors to which it gave 1 to 4 eV, HSE06 missed the measured gap by 0.3 eV on average, and was up to about 1 eV too narrow in ionic ones.", "Coordinates of k are in the reciprocal axes of the conventional cell.", "The remaining notes are on the crystal's structure and ground state.", "The gap in r²SCAN+rVV10 is typically 20 to 30% too narrow, by our tests."], "values": {"refractive_index_at_long_wavelengths": 1.99, "electronic_permittivity": 3.95, "refractive_index_at_589_nm": 2.09, "refractive_index_at_589_nm_by_polarisation": {"along b": 2.08, "at 20° from a": 2.08, "at 46° from c": 2.1}, "birefringence_at_long_wavelengths": 0.024, "birefringence_at_589_nm": 0.017, "abbe_number": 12, "onset_of_direct_absorption_at_1_per_μm_eV": 3.14, "onset_above_band_gap_eV": 0.03, "onset_of_direct_absorption_at_10_per_μm_eV": 3.38, "direct_absorption_at_589_nm_per_μm": 0, "efficiency_of_an_ideal_solar_cell_0.5_μm_thick_by_direct_absorption_percent": 3.1}, "structure": {"cell": {"a": 9.146, "b": 12.93, "c": 8.651, "beta": 115.56}, "sites": [["Rb", "4e", 0.25, 0.25, 0], ["Rb", "4h", 0, 0.1658, 0.5], ["Rb", "4i", 0.2847, 0, 0.3159], ["Sn", "4i", 0.374, 0, 0.8347], ["S", "4i", 0.1184, 0, 0.8523], ["S", "8j", 0.099, 0.3477, 0.3093]], "relaxed_in": "r²SCAN+rVV10", "starting_structure": "a calculated one, made by putting other elements into a structure from the Materials Project or the Crystallography Open Database and relaxing it with the learned potential PET-OMat"}, "ground_state": {"method": "r²SCAN+rVV10", "program": "dft", "energy_above_hull_meV_per_atom": 8, "magnetic_order": "none"}, "notes_on_the_results": {"notes": ["Every transition is moved up by 0.55 eV, which makes the least direct gap 3.14 eV, as in HSE06. The band gap in HSE06 is 3.11 eV, and without phonons nothing is absorbed between the two.", "The transition across r²SCAN+rVV10's least direct gap, at a point near k = (0.28, 0, 0.33), is allowed: its Kane energy 2|p|²/m is 1.55 eV, as a mean over polarisations.", "Some polarisation reaches 1 per μm at 3.14 eV, and at 3.94 eV all of them do, a spread of 0.80 eV. The first polarisation lies at 42° from c and the last along b, 90° apart.", "Up to 10 eV, the mean ε₂, smoothed by 0.1 eV, has peaks of 2.1 at 3.5 eV, 6.1 at 5.9 eV and 5.6 at 7.1 eV.", "Sunlight (AM1.5G) offers 1.3 mA/cm² above the band gap of 3.11 eV, of which a film 500 nm thick on a mirror, with no reflection at its front, absorbs 1.2. With only the radiative loss of a perfect absorber with that gap, a film's efficiency would be 3.1%.", "The remaining notes are on the crystal's structure and ground state.", "The crystal lies 8 meV per atom above another structure of this formula, one built by analogy with a form of K₃SnTe₃, in space group P2_1/c."]}, "run_times": {"this_property": ["HSE06 single point with band energies (14 atoms, 3×3×3 k-mesh, bands at 7 k-points): 20 s on 16 vCPUs (AMD EPYC).", "r²SCAN+rVV10 single point with independent-particle optics (14 atoms, 36 k-points, 18-point k-mesh for the optics, 139 bands, k·p interpolation between the k-points): 89 s on 4 vCPUs (Intel Xeon).", "r²SCAN+rVV10 single point with independent-particle optics (14 atoms, 36 k-points, 1 k-point for the optics, 33 empty bands): 51 s on 4 vCPUs (Intel Xeon).", "Together these used 15 vCPU-minutes."]}}